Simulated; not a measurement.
{"formula": "Ge2Te3", "space_group": "R-3m", "property": "electric field gradients and quadrupole couplings", "method": {"name": "r²SCAN+rVV10", "program": "dft", "known_error": "In our tests on 74 crystals, 83 quadrupole couplings of various elements lay typically 10% from the measured ones, and within 25% four times in five, though small ones can be far off."}, "notes": ["The gradients are for atoms at rest. Vzz is the tensor's principal value of largest size. A coupling is the size of eQVzz/h, for the isotope's tabulated quadrupole moment Q (Stone, IAEA, INDC(NDS)-0833, 2021). A site's number counts its element's sites in the structure's order.", "Spin–orbit coupling is left out, which can move the gradients at and beside Te. In our tests it moved some heavy elements' by next to nothing, and Bi's in Bi₂Se₃ by over half."], "caution": "Some of these results are doubtful; see the notes after them.", "values": {"sites": {"Ge": {"Vzz_1e21_V_per_m2": 1.3, "asymmetry": 0.0, "Vzz_axis": "along c", "isotope": "73Ge", "quadrupole_coupling_size_MHz": 6.15, "highest_NQR_line_MHz": 1.03}, "Te1": {"Vzz_1e21_V_per_m2": 9.95, "asymmetry": 0.0}, "Te2": {"Vzz_1e21_V_per_m2": -3.4, "asymmetry": 0.0}}}, "structure": {"cell": {"a": 3.971, "c": 30.276}, "sites": [["Ge", "6c", 0, 0, 0.3952], ["Te", "3a", 0, 0, 0], ["Te", "6c", 0, 0, 0.2194]], "relaxed_in": "r²SCAN+rVV10", "starting_structure": "a calculated one from the Alexandria database"}, "ground_state": {"method": "r²SCAN+rVV10", "program": "dft", "energy_above_hull_meV_per_atom": 47, "magnetic_order": "none"}, "notes_on_the_results": {"notes": ["By Löwdin's projections, Ge's p orbital along the axis of Vzz holds 0.80 electrons, and the two across it 0.80 each on average. These counts move charge from anions to cations, so they compare only between sites with like neighbours, and to about 0.03 electron. In our tests an imbalance of under 0.2 electron followed the gradient poorly.", "At Te1 and Te2, a coarser mesh of k-points may change the gradient by up to a quarter, or by 0.04 × 10²¹ V/m² where it is small.", "The remaining notes are on the crystal's structure and ground state.", "Another structure of this formula, one from Alexandria in space group P-31m, lies 28 meV per atom below the crystal."]}, "run_times": {"this_property": ["r²SCAN+rVV10 single point with electric field gradients, 2 runs (5 atoms): 8 s (1,728 k-points) and 10 s (3,267 k-points) on 16 vCPUs (AMD EPYC).", "r²SCAN+rVV10 single point (5 atoms, 722 k-points): 21 s on 4 vCPUs (AMD EPYC).", "Together these used 6.2 vCPU-minutes."]}}